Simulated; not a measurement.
{"material": "amorphous SiO₂/largely crystalline HfO₂ with an oxide layer of 50% Nb and 50% Tl", "family": "dipole layers between amorphous silica and largely crystalline hafnia", "design": {"dopant": "Nb", "codopant": "Tl", "share": 50}, "added_cations_1e14_per_cm2": {"Nb": 3.63, "Tl": 3.63}, "method": "Learned potentials made this structure. NEP89 quenched the two films, and PET-MAD relaxed them, and then, with every mass set to 25 u, melted the middle of the stack at 5000 K, held it at 3200 K for 4.5 ps, cooled it to 1400 K in 9 ps and then to 100 K, and relaxed it. r²SCAN at 500 eV (PAW, Γ point, dipole correction) then relaxed it for up to 12 steps, towards 0.12 eV/Å. Atoms tagged 0 stayed where the potentials put them, and those tagged 2 moved as one body. The undoped stacks' and crystalline oxides' values were calculated beforehand in the DFT code, with the same PAW files. A threshold shift is the vacuum step of a blank, which is the same stack with a layer of HfO₂, less this stack's.", "check_against_measurements": "This method missed its check: for six elements, differences between mean shifts were 0.32 V off, where 0.25 was allowed and predicting no change gives 0.44. That supports a large change's direction, and not its size. The other quantities are unchecked. No measured shift was compared for Nb. No measured shift was compared for Tl.", "limits": "There is no silicon channel, gate metal or fixed charge, and the layer was put at the interface by hand. The potentials have no explicit long-range electrostatics. PET-MAD's energies favour large dipoles more than r²SCAN's do, so it probably exaggerates differences between layers. The slab's free faces can set its gap. The melt's height is fixed by an assumed volume for each oxide, which the added thickness mostly repeats.", "note": "This is one small glass. Its step scatters from glass to glass by 0.6 to 1.2 V, depending on the layer, so only the mean of many is a prediction. A state's shares are as the DFT code divides it among the atoms, and another division would give other shares.", "zero_of_the_shifts": "The blank only adds HfO₂ to HfO₂, which should shift nothing, yet its vacuum step lies 0.26 ± 0.05 V from that of the stack with no layer, for an unknown cause. So the zero of these shifts is unsure by about that much, and those from the blank were mostly more negative than the measured ones.", "threshold_shift_of_all_cells_V": {"mean": -0.577, "standard_error": 0.077, "cells": 125, "mean_from_the_stack_with_no_layer": -0.313}, "r2SCAN": {"vacuum_step_hafnia_less_silica_eV": -1.543, "slab_gap_eV": 3.196, "highest_filled_state_shares": {"O": 0.62, "Si": 0.03, "Hf": 0.0, "Nb": 0.01, "Tl": 0.34}, "lowest_empty_state_shares": {"O": 0.33, "Si": 0.02, "Hf": 0.01, "Nb": 0.64, "Tl": 0.0}, "threshold_shift_V": 0.775, "largest_force_left_eV_per_angstrom": 0.1, "dopants": {"Nb": {"effective_coordination_number": 4.38, "oxygen_bond_angstrom": 1.895, "share_of_its_oxygens_on_Si": 0.56, "share_of_its_oxygens_on_Hf": 0.25}, "Tl": {"effective_coordination_number": 3.62, "oxygen_bond_angstrom": 2.624, "share_of_its_oxygens_on_Si": 0.33, "share_of_its_oxygens_on_Hf": 0.73}}, "Si_O_Si_bridges": 42, "oxygens_on_one_Si": 12, "O_O_bonds": 0}, "structure_from_the_learned_potentials": {"cell_angstrom": [10.5, 10.5, 30.0], "elements": "O Si Si O O Si Si O O Si O O O O O O Si Si O O O O O Si O O O O O Si O O Si Si Si O O O O O Si O Si O O Si O Si O O O O O O Si Si Si O Si O Si O O O O O Si Si Si O O O O O Hf O O O O O Hf O Hf O Hf O O O O Hf O O O O O Hf O Hf Hf O Hf O O Hf Hf O O O O Hf O O Hf O O Hf Hf O Hf Hf O Hf Hf O O O Hf O O O O Hf O Hf O O Hf Hf O O O O O O O Nb O Tl O Tl Nb Tl O O O Nb O O O Tl O Nb O O", "tags": "10001001011011011111001100001111101001110010110010011001110010110010011122221221212122121122222112222121121211221221121211111121211221122211111111111111111111111111", "positions_angstrom": [[10.222, 2.859, 10.194], [0.858, 0.258, 6.808], [0.683, 7.931, 6.46], [0.767, 7.976, 8.09], [7.722, 1.535, 13.841], [5.648, 7.048, 6.715], [1.409, 3.101, 6.873], [7.042, 6.074, 11.715], [6.904, 7.275, 5.662], [5.459, 3.31, 9.911], [8.828, 0.35, 9.72], [8.52, 2.298, 8.336], [4.122, 6.059, 10.66], [4.105, 10.081, 11.161], [2.857, 6.079, 8.18], [2.754, 7.927, 12.3], [1.407, 8.984, 15.099], [7.654, 1.099, 12.316], [8.729, 10.348, 12.21], [2.261, 8.853, 9.992], [10.346, 3.455, 6.615], [1.143, 9.414, 5.926], [1.942, 10.421, 12.333], [8.938, 9.628, 10.781], [4.306, 6.373, 6.059], [8.108, 4.556, 7.114], [7.948, 8.412, 7.747], [8.141, 2.042, 5.862], [6.204, 0.502, 11.991], [8.902, 1.982, 9.858], [9.616, 6.777, 11.973], [1.866, 4.697, 10.206], [3.447, 7.581, 13.727], [8.178, 8.204, 6.126], [5.414, 0.271, 10.599], [1.36, 10.481, 8.331], [1.685, 6.778, 5.932], [2.01, 2.217, 11.11], [6.137, 9.683, 9.65], [8.287, 7.77, 14.001], [8.206, 0.493, 6.416], [6.148, 6.028, 7.863], [9.733, 7.346, 13.557], [6.993, 0.261, 7.511], [0.402, 8.491, 13.874], [2.733, 9.299, 11.448], [1.627, 2.932, 8.46], [8.802, 3.104, 6.939], [10.404, 9.118, 10.422], [5.395, 8.51, 7.444], [6.852, 3.969, 9.365], [7.985, 2.231, 11.186], [2.919, 6.355, 14.67], [9.749, 0.4, 6.93], [2.838, 5.842, 6.586], [1.298, 3.183, 10.018], [8.334, 6.75, 10.954], [8.008, 8.319, 10.647], [6.639, 9.308, 8.179], [1.596, 1.596, 6.24], [1.754, 1.509, 12.556], [2.412, 4.269, 6.3], [4.962, 7.215, 13.271], [5.316, 1.692, 9.814], [9.667, 7.594, 5.937], [8.064, 9.692, 5.421], [3.24, 5.241, 9.525], [0.899, 9.18, 9.181], [7.376, 5.182, 8.431], [8.376, 5.997, 9.482], [0.24, 1.63, 13.144], [4.208, 3.985, 9.11], [4.486, 6.536, 22.767], [4.156, 8.285, 24.578], [3.007, 10.036, 24.152], [6.964, 4.786, 24.532], [0.502, 8.253, 20.927], [9.409, 8.288, 24.575], [7.007, 10.039, 22.573], [3.947, 5.009, 17.316], [0.343, 1.286, 23.046], [6.056, 6.589, 18.849], [5.6, 4.785, 23.054], [0.728, 10.41, 18.49], [3.01, 3.035, 24.15], [1.712, 4.791, 24.528], [3.613, 3.36, 19.815], [7.013, 6.53, 22.571], [8.726, 3.499, 19.521], [6.889, 10.039, 20.45], [4.483, 3.036, 22.759], [4.482, 10.038, 22.768], [9.734, 6.539, 22.762], [1.711, 1.286, 24.518], [9.408, 4.791, 24.579], [4.453, 1.475, 19.132], [5.38, 10.062, 18.978], [8.263, 6.536, 24.155], [5.598, 1.288, 23.057], [9.406, 1.282, 24.574], [8.261, 3.037, 24.16], [3.348, 1.405, 17.444], [1.758, 3.04, 22.566], [1.786, 2.808, 20.442], [4.843, 4.818, 19.021], [7.013, 3.036, 22.574], [2.858, 0.966, 20.214], [9.734, 3.04, 22.77], [0.929, 2.929, 18.625], [1.358, 10.043, 20.356], [9.728, 10.036, 22.757], [6.967, 8.286, 24.524], [10.143, 4.725, 18.968], [1.758, 10.033, 22.565], [1.762, 6.535, 22.566], [7.151, 2.866, 20.456], [7.318, 6.75, 20.422], [4.152, 1.29, 24.578], [4.569, 8.098, 19.128], [3.01, 6.535, 24.153], [3.838, 7.78, 17.353], [2.568, 6.4, 16.797], [1.804, 6.733, 20.378], [2.791, 8.603, 19.944], [3.697, 6.239, 19.959], [0.473, 1.304, 20.99], [0.349, 4.79, 23.051], [1.219, 7.922, 16.299], [1.714, 8.288, 24.523], [2.718, 2.247, 13.678], [4.578, 4.63, 13.619], [8.261, 10.035, 24.154], [6.964, 1.29, 24.533], [1.375, 1.279, 17.247], [5.714, 8.238, 20.964], [4.154, 4.782, 24.573], [0.347, 8.289, 23.047], [5.596, 8.287, 23.054], [9.058, 6.123, 19.8], [5.669, 1.352, 20.958], [1.274, 6.167, 18.491], [1.698, 4.441, 15.753], [8.074, 8.572, 19.987], [0.879, 4.756, 20.778], [3.03, 8.893, 14.618], [9.546, 1.48, 14.622], [0.075, 2.377, 16.053], [6.989, 8.982, 15.283], [5.926, 2.946, 18.783], [8.053, 1.808, 17.508], [10.222, 4.494, 15.454], [9.574, 8.352, 17.669], [9.121, 0.01, 15.542], [9.019, 3.492, 14.534], [1.667, 4.64, 12.874], [2.774, 4.228, 14.098], [5.375, 3.802, 11.441], [6.199, 4.765, 20.818], [7.974, 1.049, 19.856], [4.406, 0.652, 15.042], [10.222, 6.046, 14.451], [5.278, 5.618, 12.119], [1.336, 0.038, 15.588], [9.484, 4.951, 17.064]]}, "structure_after_r2SCAN": {"cell_angstrom": [10.5, 10.5, 30.0], "elements": "O Si Si O O Si Si O O Si O O O O O O Si Si O O O O O Si O O O O O Si O O Si Si Si O O O O O Si O Si O O Si O Si O O O O O O Si Si Si O Si O Si O O O O O Si Si Si O O O O O Hf O O O O O Hf O Hf O Hf O O O O Hf O O O O O Hf O Hf Hf O Hf O O Hf Hf O O O O Hf O O Hf O O Hf Hf O Hf Hf O Hf Hf O O O Hf O O O O Hf O Hf O O Hf Hf O O O O O O O Nb O Tl O Tl Nb Tl O O O Nb O O O Tl O Nb O O", "tags": "10001001011011011111001100001111101001110010110010011001110010110010011122221221212122121122222112222121121211221221121211111121211221122211111111111111111111111111", "positions_angstrom": [[10.195, 2.891, 10.191], [0.858, 0.258, 6.808], [0.683, 7.931, 6.46], [0.767, 7.976, 8.09], [7.653, 1.497, 13.828], [5.648, 7.048, 6.715], [1.409, 3.101, 6.873], [6.974, 6.118, 11.703], [6.904, 7.275, 5.662], [5.454, 3.328, 9.921], [8.827, 0.359, 9.717], [8.52, 2.298, 8.336], [4.075, 6.075, 10.686], [4.07, 10.096, 11.155], [2.857, 6.079, 8.18], [2.713, 7.944, 12.33], [1.295, 8.966, 15.113], [7.618, 1.083, 12.296], [8.7, 10.343, 12.195], [2.246, 8.845, 10.008], [10.346, 3.455, 6.615], [1.143, 9.414, 5.926], [1.912, 10.429, 12.342], [8.928, 9.629, 10.766], [4.306, 6.373, 6.059], [8.108, 4.556, 7.114], [7.948, 8.412, 7.747], [8.141, 2.042, 5.862], [6.175, 0.486, 11.971], [8.889, 1.991, 9.861], [9.557, 6.777, 11.977], [1.846, 4.704, 10.201], [3.366, 7.582, 13.771], [8.178, 8.204, 6.126], [5.378, 0.277, 10.583], [1.36, 10.481, 8.331], [1.685, 6.778, 5.932], [1.966, 2.214, 11.104], [6.11, 9.694, 9.638], [8.203, 7.855, 13.942], [8.206, 0.493, 6.416], [6.148, 6.028, 7.863], [9.64, 7.355, 13.552], [6.993, 0.261, 7.511], [0.333, 8.471, 13.864], [2.708, 9.307, 11.463], [1.627, 2.932, 8.46], [8.802, 3.104, 6.939], [10.395, 9.119, 10.416], [5.395, 8.51, 7.444], [6.852, 3.969, 9.365], [7.958, 2.227, 11.183], [2.8, 6.352, 14.689], [9.749, 0.4, 6.93], [2.838, 5.842, 6.586], [1.273, 3.193, 10.013], [8.284, 6.76, 10.95], [7.988, 8.33, 10.62], [6.639, 9.308, 8.179], [1.596, 1.596, 6.24], [1.684, 1.516, 12.552], [2.412, 4.269, 6.3], [4.886, 7.215, 13.325], [5.3, 1.711, 9.816], [9.667, 7.594, 5.937], [8.064, 9.692, 5.421], [3.225, 5.249, 9.532], [0.899, 9.18, 9.181], [7.376, 5.182, 8.431], [8.361, 6.002, 9.484], [0.164, 1.62, 13.12], [4.202, 4.003, 9.122], [4.232, 6.448, 22.795], [3.901, 8.197, 24.606], [2.753, 9.948, 24.18], [6.71, 4.698, 24.559], [0.236, 8.177, 20.954], [9.154, 8.201, 24.603], [6.753, 9.951, 22.6], [3.712, 4.939, 17.34], [0.089, 1.198, 23.073], [5.79, 6.492, 18.887], [5.346, 4.697, 23.081], [0.499, 10.328, 18.499], [2.756, 2.948, 24.177], [1.458, 4.703, 24.556], [3.343, 3.271, 19.852], [6.759, 6.442, 22.598], [8.44, 3.42, 19.487], [6.641, 9.956, 20.465], [4.229, 2.948, 22.787], [4.227, 9.951, 22.795], [9.48, 6.452, 22.79], [1.457, 1.198, 24.546], [9.154, 4.703, 24.606], [4.186, 1.386, 19.192], [5.107, 9.975, 19.024], [8.009, 6.448, 24.183], [5.344, 1.2, 23.084], [9.152, 1.194, 24.601], [8.007, 2.949, 24.188], [3.098, 1.332, 17.498], [1.504, 2.952, 22.593], [1.519, 2.722, 20.478], [4.574, 4.735, 19.057], [6.759, 2.949, 22.602], [2.598, 0.881, 20.276], [9.48, 2.952, 22.798], [0.674, 2.849, 18.659], [1.091, 9.96, 20.375], [9.473, 9.948, 22.785], [6.712, 8.198, 24.552], [9.882, 4.646, 18.986], [1.504, 9.945, 22.593], [1.508, 6.448, 22.593], [6.893, 2.782, 20.476], [7.058, 6.66, 20.445], [3.898, 1.203, 24.606], [4.305, 8.014, 19.18], [2.756, 6.447, 24.181], [3.622, 7.705, 17.392], [2.344, 6.349, 16.826], [1.538, 6.657, 20.403], [2.519, 8.512, 19.968], [3.43, 6.154, 20.006], [0.205, 1.216, 21.015], [0.094, 4.702, 23.079], [1.056, 7.907, 16.309], [1.46, 8.2, 24.55], [2.622, 2.267, 13.685], [4.457, 4.634, 13.605], [8.007, 9.947, 24.182], [6.71, 1.202, 24.561], [1.136, 1.223, 17.28], [5.46, 8.153, 20.995], [3.9, 4.694, 24.6], [0.093, 8.202, 23.075], [5.342, 8.199, 23.081], [8.804, 6.026, 19.847], [5.417, 1.273, 20.992], [1.025, 6.102, 18.508], [1.515, 4.451, 15.732], [7.798, 8.479, 19.977], [0.606, 4.666, 20.801], [2.926, 8.882, 14.671], [9.461, 1.465, 14.607], [-0.068, 2.387, 16.05], [6.862, 9.052, 15.166], [5.649, 2.868, 18.813], [7.724, 1.871, 17.454], [10.054, 4.479, 15.461], [9.34, 8.287, 17.644], [9.017, 0.041, 15.588], [8.905, 3.465, 14.489], [1.556, 4.648, 12.86], [2.652, 4.253, 14.097], [5.365, 3.828, 11.45], [5.936, 4.676, 20.85], [7.686, 0.972, 19.829], [4.204, 0.699, 15.1], [10.038, 6.056, 14.484], [5.216, 5.631, 12.143], [1.199, 0.022, 15.587], [9.274, 4.892, 17.069]]}, "run_times": ["melt and quench of 2 cells with the learned potential PET-MAD, 64 runs (164 atoms): 2,164 to 11,485 s each on 4 vCPUs (AMD EPYC, Intel Xeon).", "r²SCAN relaxation, 126 runs (164 atoms): 118 to 1,470 s each on 16 vCPUs (AMD EPYC, Intel Xeon).", "HSE06 single point, 4 runs (164 atoms): 446 to 1,003 s each on 16 vCPUs (AMD EPYC, Intel Xeon)."]}